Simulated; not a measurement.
{"formula": "NaNb3O8", "space_group": "Pmmn", "property": "relaxed structure and formation energy", "method": {"name": "r²SCAN", "program": "dft", "known_error": "On oxides and halides in our tests, it missed measured formation enthalpies by 0.07 eV per atom and volumes by 1% on average. Its competing phases and elements may have used any of our builds. Put on one zero, their energies agreed within 0.13 meV per atom in nine of ten, but about one magnetic run in fifty ended in another state."}, "notes": ["A learned potential took the relaxation's first steps, and DFT finished it. No distortion of lower symmetry was looked for, except any that an order of spins or orbitals brings, so the crystal may be unstable against one.", "The hull is built from a list of measured and predicted phases of these elements, in the same method. Most of those were relaxed by a learned potential and then loosely by DFT, which in a few left the potential's cell as it was.", "In our tests the cohesive energies of 22 transition metals missed by 0.4 eV per atom on average, and a compound carries its elements' errors in proportion.", "A label such as Nb1 counts that element's sites, in the structure's order.", "The formation energy is relative to bcc Na, bcc Nb and O₂ molecules.", "A real form can lie above another if it is made at high pressure or temperature. DFT can also misrank two forms, as r²SCAN puts rutile above anatase, and hcp Co above bcc.", "In a wide-gap oxide of Ti, V, Nb, Ta, Mo or W, the gap in r²SCAN is typically 0 to 15% below the measured edge of absorption, by our tests."], "caution": "Some of these results are doubtful; see the notes after them.", "values": {"formation_energy_eV_per_atom": -2.824, "energy_above_hull_meV_per_atom": 23, "cohesive_energy_eV_per_atom": 6.42, "band_gap_eV": 3.13, "gap_is_direct": false, "least_direct_gap_eV": 3.28, "density_g_per_cm3": 4.18, "volume_Å3_per_atom": 14.21, "magnetic_order": "none", "dimensions_of_bonding": 3, "is_polar": false, "nearest_neighbours_Å": {"Nb–O": 1.75, "Na–O": 2.31}, "neighbours": {"Na": "5 O (1 at 2.31 and 4 at 2.49 Å) [distorted NaO₅ square pyramid]", "Nb1": "6 O (2 at 1.81, 2 at 1.98 and 2 at 2.30 Å) [NbO₆ octahedron, uneven bonds, angles 76 to 101°]", "Nb2": "6 O (5 at 1.75 to 2.07 and 1 at 2.46 Å) [NbO₆ octahedron, uneven bonds, angles 72 to 108°]", "O1": "4 Nb (2 at 1.98 and 2 at 2.46 Å, the nearest two 145° apart)", "O2": "2 Nb at 1.96 Å (121° apart) and 1 Na at 2.31 Å", "O3": "1 Nb at 1.75 Å and 2 Na at 2.49 Å", "O4": "3 Nb (2 at 1.99 and 1 at 2.30 Å, the nearest two 143° apart)", "O5": "2 Nb at 1.81 and 2.07 Å (169° apart)"}, "shortest_distances_of_other_pairs_Å": {"Nb–Nb": 3.41, "Na–Nb": 3.69, "Na–Na": 3.78}, "lowest_mixture_of_other_formulas": [{"formula": "Na2Nb4O11", "space_group": "Cc", "share_of_atoms": 0.708, "formation_energy_eV_per_atom": -2.81, "structure_is_from": "the Materials Project"}, {"formula": "Nb2O5", "space_group": "C2/c", "share_of_atoms": 0.292, "formation_energy_eV_per_atom": -2.889, "structure_is_from": "the Materials Project"}], "energy_above_that_mixture_meV_per_atom": 9}, "measured": ["Measured: volume 14.05 Å³/atom (diffraction)."], "structure": {"origin_choice": 2, "cell": {"a": 3.78, "b": 8.802, "c": 10.251}, "sites": [["Na", "2a", 0.25, 0.25, 0.0693], ["Nb", "2b", 0.25, 0.75, 0.4813], ["Nb", "4e", 0.25, 0.0564, 0.7501], ["O", "2a", 0.25, 0.25, 0.577], ["O", "2a", 0.25, 0.25, 0.8441], ["O", "4e", 0.25, 0.578, 0.8758], ["O", "4e", 0.25, 0.5895, 0.3038], ["O", "4e", 0.25, 0.5924, 0.5943]], "relaxed_in": "r²SCAN", "before_relaxation": {"source": "a calculated one from the Materials Project", "space_group": "Pmmn", "origin_choice": 2, "cell": {"a": 3.811, "b": 8.855, "c": 10.276}, "sites": [["Na", "2a", 0.25, 0.25, 0.0705], ["Nb", "2b", 0.25, 0.75, 0.4806], ["Nb", "4e", 0.25, 0.0561, 0.7523], ["O", "2a", 0.25, 0.25, 0.5787], ["O", "2a", 0.25, 0.25, 0.8477], ["O", "4e", 0.25, 0.5802, 0.879], ["O", "4e", 0.25, 0.5897, 0.3024], ["O", "4e", 0.25, 0.5917, 0.595]]}}, "notes_on_the_results": {"notes": ["Through its 5 O, Na shares edges with 2 Na, and corners with 6 Nb. Through its 6 O, Nb1 shares edges with 4 Nb, and corners with 4 Nb (Nb–O–Nb 145 to 169°). Through its 6 O, Nb2 shares edges with 3 Nb, and corners with 3 Na and 3 Nb (Nb–O–Nb 143 to 169°).", "The crystal lies 23 meV per atom above another structure of this formula, one built by analogy with a form of LiNb₃O₈, in space group P2_1/c. That structure has a formation energy of −2.847 eV per atom and 12.2 Å³ per atom, and is listed with 48 atoms in its primitive cell. On its own mesh of k-points, that structure's gap is 3.6 eV in r²SCAN.", "The relaxed crystal is itself among the listed phases, one from the Materials Project, and the Materials Project or the COD lists a sample in its space group.", "No moments survive from a start with parallel spins.", "The band gap is indirect, from the zone-boundary point k = (0.5, 0.5, 0.5) to the zone-boundary point k = (0, 0, 0.5). The least direct gap lies at Γ. Here k is in the reciprocal axes of the conventional cell."]}, "run_times": {"relaxation_and_ground_state": ["r²SCAN single point, 2 runs (24 atoms): 16 s (36 k-points, spin-polarised) and 31 s (120 k-points) on 4 vCPUs (Intel Xeon).", "r²SCAN relaxation (24 atoms, 36 k-points, 6 steps): 13 s on 4 vCPUs (AMD EPYC 9R45).", "r²SCAN single point with band energies, 3 runs (24 atoms, 36 k-points): from 16 s (bands at 7 k-points) to 20 s (bands at 26 k-points) on 4 vCPUs (Intel Xeon), summing to 55 s.", "Together these used 7.7 vCPU-minutes."]}}